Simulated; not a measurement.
{"property": "core-level binding energies and their shifts (XPS)", "molecule": "AlMe2(OiPr)", "molecule_name": "isopropoxodimethylaluminium", "structure_from": "One conformer of a single free molecule, which r²SCAN+rVV10 in our DFT code relaxed from the learned potential OrbMol's. Some such vapours are largely dimers, and some of these compounds may never have been made.", "series": ["Core levels of compounds of Al, as free molecules, changing the ligands", "Core levels of the compounds MMe2(OiPr), as free molecules, changing the central atom M"], "definition": "A binding energy is the energy that takes one electron out of that atom's core shell, with the other electrons relaxed and the nuclei held, as in the main line of an X-ray photoelectron spectrum (XPS). It counts from the vacuum level. A shift is this line less the other, so that a positive one is a higher binding energy. Its initial-state part is the change in the depth of the shell's Kohn–Sham level without a hole, and its final-state part is the rest, which is negative where the hole is better screened. Satellites, multiplets and vibrations are left out.", "method": "Plane-wave PAW DFT in VASP 6.6.1, in r²SCAN, HSE06, RPBE and PBEsol, all on that one structure, with a cutoff of 450 eV, real-space projectors, Gaussian smearing of 0.05 eV and a cube 18 Å wide, with the Coulomb kernel cut off. The PAW files are Al_GW, C, H and O. Each energy is the difference of two self-consistent total energies, with and without the hole (ΔSCF). The hole is spherical and has no spin, and the rest of the core is frozen. The runs have no spin. The electron leaves the molecule. With a hole the bands' fillings are held, with few or no empty bands, so VASP's warnings of too few bands and of their order are expected. The energy is minimised until a step gains under 3 meV, or for at most 40 steps (twice, if those still gain over 30), in PBEsol from the ground state's orbitals, and then in each other functional from the last one's. That aims at the state which grows out of the ground state, though where the hole pulls an empty level down, electrons can drift into it. Charges are Bader's, from critic2, and count the hole's own. They're only a rough guide to a shift, since a hole makes its atom's basin swell, and the border between two atoms of one element moves easily.", "scale": "The calculation gives only differences, so each functional is made to match one measured line of each element, which no shift depends on: Al 2p3/2 at 72.7 eV from the Fermi level in aluminium (as given by Preobrajenski et al., 2021), with HSE06 made to match r²SCAN on AlCl3 gas instead; C 1s at 290.84 eV in CH4 gas (as given by Wang and Chong, 2025); O 1s at 539.9 eV in H2O gas (as given by Ozaki et al., 2016). ", "known_errors": "Our lab check was on free molecules. r²SCAN missed 90 measured shifts between two gases or two atoms of one by 0.14 eV on average, or 7% of their mean size (HSE06 by 0.16 eV, RPBE by 0.21 eV and PBEsol by 0.17 eV), and by 0.8 at most, and had the right sign in 86 of the 86 of 0.2 eV or more. That met our own marks. It didn't cover all of this molecule's elements. The scale of Al is set in a metallic crystal, and carries over to other materials less well. On such scales r²SCAN's binding energies of gases were off from measurements by -0.1 to +0.1 eV for Sn, -1.2 to -0.3 eV for Ti, -1.1 to -0.3 eV for Cr, +0.3 to +0.4 eV for Fe and +0.2 to +0.9 eV for Co (at most 0.3%), and no other element was tested. A distance between such a line and another element's has that error too, and shifts between like compounds should be surer. On the molecules by which we chose the PAW files, r²SCAN's shifts differed on average from those of all-electron PySCF, whose whole core relaxes, by 0.15 eV for Al (6%; 6 molecules; 0.09 eV in the final-state part alone), 0.05 eV for C (1%; 10 molecules; 0.03 eV in the final-state part alone) and 0.03 eV for O (2%; 8 molecules; 0.05 eV in the final-state part alone). A line also depends on its structure: bonds 0.02 Å shorter moved one molecule's Hf 4f by 0.22 eV.", "lines": [{"line": "Al 2p3/2", "atom": "Al1", "which_is": "Al bonded to O and 2 C", "atoms_like_it_with_itself": 1, "bond_lengths_ang": {"O": [1.7], "C": [1.94, 1.95]}, "binding_energy_eV": {"r²SCAN": 79.44, "HSE06": 79.43, "RPBE": 79.34, "PBEsol": 79.37}, "shifts": [{"from": "free AlCl3's Al bonded to 3 Cl", "eV": {"r²SCAN": -3.2, "HSE06": -3.21, "RPBE": -3.05, "PBEsol": -3.03}, "initial-state_part_in_r²SCAN_eV": -3.26, "final-state_part_in_r²SCAN_eV": 0.06}], "in_r²SCAN": {"bader_charge_without_and_with_the_hole_e": [2.29, 2.41]}}, {"line": "C 1s", "atom": "C2", "which_is": "C bonded to 3 H and Al", "atoms_like_it_with_itself": 2, "bond_lengths_ang": {"H": [1.09, 1.09, 1.09], "Al": [1.94]}, "binding_energy_eV": {"r²SCAN": 289.54, "HSE06": 289.57, "RPBE": 289.52, "PBEsol": 289.63}, "shifts": [{"from": "free CH4's C bonded to 4 H", "eV": {"r²SCAN": -1.31, "HSE06": -1.27, "RPBE": -1.32, "PBEsol": -1.21}, "initial-state_part_in_r²SCAN_eV": -0.41, "final-state_part_in_r²SCAN_eV": -0.9}], "in_r²SCAN": {"bader_charge_without_and_with_the_hole_e": [-0.66, -1.36], "range_of_the_like_atoms'_initial-state_shifts_from_this_one_eV": [0.0, 0.08]}}, {"line": "C 1s", "atom": "C3", "which_is": "C bonded to 3 H and C", "atoms_like_it_with_itself": 2, "bond_lengths_ang": {"H": [1.09, 1.09, 1.09], "C": [1.52]}, "binding_energy_eV": {"r²SCAN": 290.29, "HSE06": 290.3, "RPBE": 290.25, "PBEsol": 290.32}, "shifts": [{"from": "free CH4's C bonded to 4 H", "eV": {"r²SCAN": -0.55, "HSE06": -0.54, "RPBE": -0.59, "PBEsol": -0.52}, "initial-state_part_in_r²SCAN_eV": 0.1, "final-state_part_in_r²SCAN_eV": -0.65}], "in_r²SCAN": {"bader_charge_without_and_with_the_hole_e": [0.01, -1.12]}}, {"line": "C 1s", "atom": "C4", "which_is": "C bonded to H, O and 2 C", "atoms_like_it_with_itself": 1, "bond_lengths_ang": {"H": [1.1], "O": [1.42], "C": [1.52, 1.52]}, "binding_energy_eV": {"r²SCAN": 291.9, "HSE06": 291.94, "RPBE": 291.79, "PBEsol": 291.94}, "shifts": [{"from": "free CH4's C bonded to 4 H", "eV": {"r²SCAN": 1.06, "HSE06": 1.1, "RPBE": 0.95, "PBEsol": 1.1}, "initial-state_part_in_r²SCAN_eV": 1.93, "final-state_part_in_r²SCAN_eV": -0.87}], "in_r²SCAN": {"bader_charge_without_and_with_the_hole_e": [0.58, -0.53]}}, {"line": "O 1s", "atom": "O5", "which_is": "O bonded to C and Al", "atoms_like_it_with_itself": 1, "bond_lengths_ang": {"C": [1.42], "Al": [1.7]}, "binding_energy_eV": {"r²SCAN": 536.8, "HSE06": 536.75, "RPBE": 536.7, "PBEsol": 536.92}, "shifts": [{"from": "free H2O's O bonded to 2 H", "eV": {"r²SCAN": -3.1, "HSE06": -3.15, "RPBE": -3.2, "PBEsol": -2.98}, "initial-state_part_in_r²SCAN_eV": -1.0, "final-state_part_in_r²SCAN_eV": -2.1}], "in_r²SCAN": {"bader_charge_without_and_with_the_hole_e": [-1.39, -0.77]}}], "agreement_of_the_functionals": {"shifts_whose_sign_they_agree_on": 5, "shifts_whose_sign_they_disagree_on": 0, "their_mean_span": "0.15 eV, or 8% of the shifts' mean size"}, "structure": {"about": "In Å. The atoms with lines are numbered.", "atoms": ["Al1 0.00 0.00 0.00", "C2 -1.86 -0.34 -0.43", "C3 3.03 -2.31 -0.41", "C4 2.56 -0.92 -0.81", "O5 1.15 -0.91 -0.86", "H -2.43 -0.66 0.45", "H -1.97 -1.11 -1.20", "H -2.36 0.57 -0.79", "C 0.63 1.28 1.33", "H -0.18 1.81 1.82", "H 1.29 2.03 0.88", "H 1.22 0.79 2.11", "C 3.12 -0.51 -2.16", "H 4.21 -0.50 -2.15", "H 2.77 0.49 -2.43", "H 2.77 -1.20 -2.93", "H 2.92 -0.20 -0.05", "H 2.63 -2.58 0.57", "H 2.69 -3.04 -1.14", "H 4.12 -2.35 -0.35"]}, "run_times": ["the ground state of a molecule in VASP, in PBEsol and then RPBE and then r²SCAN and then HSE06 (20 atoms): 292 s on 16 vCPUs (AMD EPYC).", "a core hole of a molecule in VASP, in PBEsol and then RPBE and then r²SCAN and then HSE06, 5 runs (20 atoms): 188 to 307 s each on 16 vCPUs (AMD EPYC, Intel Xeon)."]}